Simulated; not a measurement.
{"formula": "Nb2Au3", "space_group": "I4/mmm", "property": "electric field gradients and quadrupole couplings", "method": {"name": "r²SCAN", "program": "dft", "known_error": "These runs use's own PAW data, which differ from the ground state's."}, "notes": ["The gradients are for atoms at rest. Vzz is the tensor's principal value of largest size. A coupling is the size of eQVzz/h, for the isotope's tabulated quadrupole moment Q (Stone, IAEA, INDC(NDS)-0833, 2021). A site's number counts its element's sites in the structure's order.", "Spin–orbit coupling is left out, which can move the gradients at and beside Au. In our tests it moved some heavy elements' by next to nothing, and Bi's in Bi₂Se₃ by over half."], "caution": "Some of these results are doubtful; see the notes after them.", "values": {"sites": {"Nb": {"Vzz_1e21_V_per_m2": 5.12, "asymmetry": 0.0, "isotope": "93Nb", "quadrupole_coupling_size_MHz": 39.6, "highest_NQR_line_MHz": 6.61}, "Au1": {"Vzz_1e21_V_per_m2": -17.3, "asymmetry": 0.0, "Vzz_axis": "along c", "isotope": "197Au", "quadrupole_coupling_size_MHz": 229, "highest_NQR_line_MHz": 114}, "Au2": {"Vzz_1e21_V_per_m2": -5.36, "asymmetry": 0.0, "Vzz_axis": "along c", "isotope": "197Au", "quadrupole_coupling_size_MHz": 70.9, "highest_NQR_line_MHz": 35.4}}}, "structure": {"cell": {"a": 2.909, "c": 20.624}, "sites": [["Nb", "4e", 0, 0, 0.3998], ["Au", "2a", 0, 0, 0], ["Au", "4e", 0, 0, 0.1974]], "relaxed_in": "r²SCAN", "starting_structure": "a calculated one from the Alexandria database"}, "ground_state": {"method": "r²SCAN", "program": "dft", "energy_above_hull_meV_per_atom": 35, "magnetic_order": "none"}, "notes_on_the_results": {"notes": ["At Au2, a coarser mesh of k-points changes the gradient by 7%.", "By Löwdin's projections in the DFT code, Au1's d orbitals hold 9.52 electrons, and dxy + dx²−y² − (dxz + dyz)/2 − dz² is +0.06, with z along the axis of Vzz; Au2's d orbitals hold 9.62 electrons, and dxy + dx²−y² − (dxz + dyz)/2 − dz² is +0.03, with z along the axis of Vzz. These counts move charge from anions to cations, so they compare only between sites with like neighbours, and to about 0.03 electron. A positive imbalance makes Vzz more positive, but uneven p orbitals, which aren't counted, often outweigh it.", "The gradient at Au1 and Au2 is less sure than the known error says. Those of linear gold(I) were 11 to 38% too small, and those of square-planar gold(III) up to 1.9 mm/s off, most of all where the measured one is near zero.", "At Nb, a coarser mesh of k-points may change the gradient by up to a quarter, or by 0.04 × 10²¹ V/m² where it is small."]}, "run_times": {"this_property": ["r²SCAN single point with electric field gradients (5 atoms, 4,608 k-points): 44 s on 4 vCPUs (Intel Xeon).", "r²SCAN single point with electric field gradients on a coarser k-mesh as a check (5 atoms, 2,048 k-points): 33 s on 4 vCPUs (Intel Xeon).", "r²SCAN single point (5 atoms, 1,152 k-points): 11 s on 4 vCPUs (AMD EPYC).", "Together these used 5.9 vCPU-minutes."]}}